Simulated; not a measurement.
{"formula": "Ru6SiP3", "space_group": "P2_1/m", "property": "orbital make-up of the electronic states", "method": {"name": "r²SCAN, with Löwdin's projections of the states", "program": "our DFT code", "known_error": "In our tests on 61 crystals, our DFT code and VASP agreed within 0.05 eV on a centre and 1 point on a share nine times in ten, but another choice of orbitals often changes a share by 10 to 60% of itself, and typically moves a centre by 0.1 eV, or by 0.3 for an early metal's d and 0.7 for a metal's p."}, "notes": ["Our DFT code projects the states on free atoms' orbitals, made orthogonal by Löwdin's method, and our own script averages over energy, so counts and shares are approximate.", "A shell's centre is the mean energy of the middle 80% of its filled states, over all its element's atoms, and its marks are the means around their 10% and 90% points. Its count includes its share of the bonds, so a formally empty shell has one too.", "Energies are from the Fermi level, and states are counted down to −12 eV, or −17 for Si 3p and P 3p. A shell may have gaps between its marks, so its centre is a mean and needn't be a level. Weight in a distant band can pull a mark far out, and the centre too.", "Densities of states are of both spins, and are converged to about 5%, except beside narrow peaks and in dips. Those at the Fermi level are averaged over about 0.1 eV, so beside a steep edge they take in its tail.", "The rest of the states lies in shells that aren't named, such as most elements' outer s, or in no orbital, as between the atoms. Most metals' empty p shells aren't projected on, so their neighbours' counts and shares take in part of that weight."], "structure": {"cell": {"a": 8.72, "b": 3.658, "c": 8.946, "beta": 105.36}, "sites": [["Ru", "2e", 0.046, 0.25, 0.3935], ["Ru", "2e", 0.2395, 0.25, 0.1935], ["Ru", "2e", 0.2384, 0.25, 0.7001], ["Ru", "2e", 0.5456, 0.25, 0.3993], ["Ru", "2e", 0.5531, 0.25, 0.9048], ["Ru", "2e", 0.887, 0.25, 0.0678], ["Si", "2e", 0.9504, 0.25, 0.7947], ["P", "2e", 0.3094, 0.25, 0.963], ["P", "2e", 0.6153, 0.25, 0.668], ["P", "2e", 0.8141, 0.25, 0.4625]], "relaxed_in": "r²SCAN", "starting_structure": "a calculated one from the Alexandria database"}, "values": {"filled_shells": {"Ru 4d": {"electrons_per_atom": 7.4, "centre_eV": -2.8, "lower_mark_eV": -6.0, "upper_mark_eV": -0.6}, "Si 3p": {"electrons_per_atom": 2.6, "centre_eV": -4.42, "lower_mark_eV": -7.4, "upper_mark_eV": -1.7}, "P 3p": {"electrons_per_atom": 3.2, "centre_eV": -5.49, "lower_mark_eV": -7.1, "upper_mark_eV": -2.6}}, "states_at_the_fermi_level_per_eV_per_atom": 0.63, "mean_states_per_eV_per_atom_in_ranges_from_the_fermi_level": {"−1.5 to 0 eV": 0.96, "−0.3 to 0 eV": 0.77, "0 to 0.3 eV": 0.57, "0 to 1.5 eV": 0.45}, "shares_at_the_fermi_level_percent": {"Ru 4d": 85, "P 3p": 5, "Si 3p": 2, "the rest": 7}, "states_at_the_fermi_level_per_eV_per_atom_of_its_element": {"Ru 4d": 0.9, "Si 3p": 0.16, "P 3p": 0.11}}, "ground_state": {"method": "r²SCAN", "program": "our DFT code", "energy_above_hull_meV_per_atom": 105, "magnetic_order": "none"}, "notes_on_the_results": {"notes": ["Within 1.5 eV of the Fermi level the density of states, per eV and atom and averaged over about 0.1 eV, is highest (1.35) at −1.05 eV. It stays above half of that from −2.18 to −0.03 eV, which reaches beyond those 1.5 eV. Within 1.5 eV of the Fermi level it is lowest (0.31) at the upper end of that range."]}, "run_times": {"this_property": ["Our DFT code, r²SCAN single point with density of states (20 atoms, 200 k-points, 1,152-point k-mesh for the density of states): 2.6 min on 16 vCPUs (Intel Xeon)."]}}